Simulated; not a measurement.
{"formula": "FeAsO4", "space_group": "Imma", "property": "lattice thermal conductivity", "of": {"temperature_K": 300}, "method": {"name": "the phonons' Boltzmann equation with three-phonon, four-phonon and isotope scattering but none by spins, and wave-like tunnelling between branches, on forces from r²SCAN+U", "program": "The DFT code, phono3py 4.13 and FourPhonon 1.3, with our own scripts for the force constants", "known_error": "Our test against measurement left out runs that failed such a check."}, "notes": ["The forces are those of the antiferromagnetic state that was calculated, at 0 K. Heat that the spins carry is left out, and so is their scattering of phonons. That scattering would lower the lattice's part, above all where the spins are disordered. In our test at 300 K, MnF₂, MnO and MnTe, and NiO and Fe₂O₃ with a U, came out at 0.7 to 1.4 times their measured conductivities, but Cr₂O₃ at 3.4 times.", "An element's sites are numbered in the order in which the structure lists them.", "Wavevectors q are in the reciprocal axes of the conventional cell. After ≡ comes the shortest equivalent one.", "The remaining notes are on the crystal's structure and ground state.", "A real form can lie above another if it is made at high pressure or temperature. DFT can also misrank two forms, as r²SCAN puts rutile above anatase, and hcp Co above bcc.", "In our tests on oxides, the gap in r²SCAN with a U missed measured ones by 0.5 eV on average, and was about as often too wide as too narrow.", "r²SCAN+U can choose the wrong magnetic order, or give one to a crystal that really has none."], "caution": "Some of these results are doubtful; see the notes after them.", "structure": {"cell": {"a": 10.82, "b": 13.55, "c": 6.554}, "sites": [["Fe", "4a", 0, 0, 0], ["Fe", "8g", 0.25, 0.136, 0.25], ["As", "4e", 0, 0.25, 0.0692], ["As", "8g", 0.25, 0.5731, 0.25], ["O", "8h", 0, 0.1447, 0.9373], ["O", "8i", 0.1275, 0.25, 0.2245], ["O", "16j", 0.1361, 0.0156, 0.2093], ["O", "16j", 0.2185, 0.1395, 0.5449]], "relaxed_in": "r²SCAN+U (U = 2.5 eV on Fe)", "starting_structure": "a measured one from the Crystallography Open Database"}, "values": {"conductivity_W_per_m_K": null}, "ground_state": {"method": "r²SCAN+U", "program": "dft", "energy_above_hull_meV_per_atom": 13, "magnetic_order": "antiferromagnetic"}, "notes_on_the_results": {"notes": ["The conductivity isn't settled, since the mesh of phonons is too coarse for it.", "The solution itself came to 6.87 W/(m K), as a mean over directions. That and the figures below may be far off, and count as no values. The force constants were fitted to the forces in 20 randomly displaced supercells, with Born charges found by perturbation theory with PBEsol+U, on the crystal as relaxed in that, with a U of 3.5 eV on Fe.", "By direction, the solution came to 5.51 W/(m K) along a, 6.59 along b and 8.50 along c.", "The heat capacity is 2.25 MJ/(m³ K). In displacements as large as classical thermal motion's, the cubic forces are 15% of the harmonic ones. The strongest bonds set that figure, which says little of a loosely held atom. Over all the modes, most of which carry little heat, the phonons' widths are on average 1.5% of their frequencies. Four-phonon collisions make 5% of the scattering of those that carry the heat.", "Half of the heat is carried by phonons below 60 cm⁻¹, and nine tenths below 150, in a spectrum that reaches 977 and whose widest gap runs from 588 to 663. Half is carried by free paths of over 64 nm, in modes that hold 0.67% of the heat capacity. Half is carried by phonons that are faster than 3.1 km/s, and half by those that live longer than 18 ps. These medians follow whichever modes still carry the heat, so more scattering can raise them.", "By frequency, in steps of 25 cm⁻¹ from zero, the shares of the heat are 6, 23, 38, 11, 8, 3, 3, 1, 1 and 1%, with 4% above 250. By branch, counted from the lowest at each wavevector, the first 6 carry 22, 28, 21, 7, 2 and 1%, and the other 102 together 19%.", "These are the 8 modes with the largest shares of the heat on this mesh of 126 wavevectors, each with its number of equivalent wavevectors, its frequency, speed and lifetime, and their joint share: branch 2 at q = (0, 0, 1/7), ×2, 24 cm⁻¹, 3.4 km/s, 120 ps, 4.3%; branch 1 at q = (0, 1/3, 0), ×2, 26 cm⁻¹, 3.0 km/s, 110 ps, 3.8%; branch 3 at q = (0, 1/3, 1/7), ×4, 69 cm⁻¹, 5.6 km/s, 19 ps, 3.8%; branch 3 at q = (0, 1/3, 0), ×2, 56 cm⁻¹, 6.5 km/s, 23 ps, 3.5%; branch 3 at q = (0, 0, 1/7), ×2, 51 cm⁻¹, 6.4 km/s, 26 ps, 3.2%; branch 2 at q = (0, 1/3, 0), ×2, 27 cm⁻¹, 3.2 km/s, 84 ps, 3.2%; branch 1 at q = (1/3, 1/3, 1/7), ×8, 54 cm⁻¹, 3.2 km/s, 21 ps, 2.8%; branch 1 at q = (1/3, 0, 1/7), ×4, 41 cm⁻¹, 3.0 km/s, 40 ps, 2.7%. The modes nearest Γ also stand for the longer waves that the mesh misses, so their shares, and those of the lowest frequencies, depend on the mesh.", "It would be 5% higher without four-phonon scattering, the same with one isotope of each element, and the same by relaxation times. Tunnelling between modes gives 7% of it, or 0.46 W/(m K), which is left out of the shares of the heat above. Our own correction for the longest sound waves, which phono3py's mesh samples poorly, gives 18% of the conductivity. In grains of 100 nm, whose walls scatter every phonon, it is 4.21 W/(m K), or 61% as much. That includes 0.46 W/(m K) of tunnelling, which was calculated again with the walls' scattering added to the modes' widths. Of the heat in those grains, tunnelling aside, half is carried below 74 cm⁻¹ and nine tenths below 208, and the lowest three branches carry 56%. With tunnelling, the conductivity within such a grain is 3.45 W/(m K) along a, 3.70 along b and 5.48 along c. Tunnelling isn't calculated again for the mean values without four-phonon scattering and with one isotope of each element, but is held at 0.46 W/(m K).", "By the fitted force constants, the lowest optical mode at Γ is 67 cm⁻¹, with 41% of its kinetic energy on As (41% on As2), 32% on O (19% on O4 and 12% on O3) and 27% on Fe (27% on Fe2); and the lowest mode of the waves that double the cell, at the zone-boundary point q = (0, 0, 1) ≡ (0, 1, 0), is 53 cm⁻¹, moving the atoms mostly along c, with 35% of its kinetic energy on As (35% on As2), 34% on O (15% on O4 and 12% on O3) and 31% on Fe (31% on Fe2). A mode can be low because its atoms are heavy, so these shares needn't show which atom is held most loosely.", "A separate calculation of its harmonic spectrum, by frozen waves, found no imaginary mode at its own wavevectors.", "The remaining notes are on the crystal's structure and ground state.", "The crystal lies 13 meV per atom above another structure of this formula, one from our own calculations in space group Pbcn."]}, "run_times": {"this_property": ["Drawing of randomly displaced supercells: 6 s on 4 vCPUs (Intel Xeon).", "r²SCAN+U single point, 24 runs (spin-polarised): from 38 s (216 atoms, 1 k-point) to 4.0 min (360 atoms, 2 k-points) on 16 vCPUs, summing to 44 min.", "PBEsol+U single point, 2 runs (72 atoms, spin-polarised): 17 s (12 k-points) and 30 s (54 k-points) on 16 vCPUs (AMD EPYC).", "PBEsol+U relaxation (72 atoms, 12 k-points, spin-polarised, 5 steps): 26 s on 16 vCPUs (AMD EPYC).", "PBEsol+U single point with band energies, 3 runs (72 atoms, 54 k-points, spin-polarised): from 64 s (bands at 7 k-points) to 99 s (bands at 41 k-points) on 16 vCPUs (AMD EPYC), summing to 4.0 min.", "PBEsol+U DFPT permittivity and Born charges with their ground state (72 atoms, 16 k-points, further k-points of its own for the field's response, spin-polarised): 2.8 min on 16 vCPUs (AMD EPYC).", "phono3py and FourPhonon, phonon Boltzmann transport with three-phonon scattering and randomly sampled four-phonon processes, after a fit of force constants to given forces (36 atoms, 126 three-phonon q-points): 12 min on 16 vCPUs (AMD EPYC).", "Together these used 17 vCPU-hours."]}}